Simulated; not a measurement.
{"formula": "CrMn3", "space_group": "P-4m2", "property": "relaxed structure and formation energy", "method": {"name": "r²SCAN", "program": "dft", "known_error": "On magnetic metals in our tests, it missed measured formation enthalpies by 0.08 eV per atom and volumes by 2% on average. Its competing phases and elements may have used any of our builds. Put on one zero, their energies agreed within 0.13 meV per atom in nine of ten, but about one magnetic run in fifty ended in another state."}, "notes": ["A learned potential took the relaxation's first steps, and DFT finished it. No distortion of lower symmetry was looked for, except any that an order of spins or orbitals brings, so the crystal may be unstable against one.", "The hull is built from a list of measured and predicted phases of these elements, in the same method. Most of those were relaxed by a learned potential and then loosely by DFT, which in a few left the potential's cell as it was.", "In our tests the cohesive energies of 22 transition metals missed by 0.4 eV per atom on average, and a compound carries its elements' errors in proportion.", "The states at the Fermi level are averaged over about 0.1 eV.", "A label such as Mn1 counts that element's sites, in the structure's order.", "The formation energy is relative to antiferromagnetic bcc Cr and antiferromagnetic δ-Mn (lower in r²SCAN than its usual form).", "r²SCAN puts the magnetic metals Cr, Fe and Co too low in energy beside many of their compounds, so one that has been made can seem unstable, most of all where that element is among its competing phases. In our tests, the formation energies of CoSb, Co₂P, Zr₂Co, HfCo₂, FeGe, FeSi and Cr₃Si lay about 0.1 to 0.2 eV per atom above measured ones, but those of Pt's alloys with Cr or Fe (CrPt₃, FePt, FePt₃ and Fe₃Pt) lay about as far below.", "r²SCAN can give a metal moments that are too large, or that the real one lacks, and can choose the wrong order.", "r²SCAN's large moments on Mn made several metals' volumes over 5% too large in our tests."], "caution": "Some of these results are doubtful; see the notes after them.", "values": {"formation_energy_eV_per_atom": 0.118, "energy_above_hull_meV_per_atom": 118, "cohesive_energy_eV_per_atom": 3.17, "band_gap_eV": 0.0, "states_at_fermi_level_per_eV_per_atom": 0.5, "unenhanced_sommerfeld_coefficient_mJ_per_K2_per_mol_of_atoms": 1.18, "density_g_per_cm3": 6.12, "volume_Å3_per_atom": 14.7, "magnetic_order": "ferrimagnetic", "kind_of_order_is_decided_in_this_method": true, "net_moment_μB_per_formula_unit": 3.74, "dimensions_of_bonding": 3, "is_polar": false, "nearest_neighbours_Å": {"Mn–Mn": 2.39, "Cr–Mn": 2.63}, "neighbours": {"Cr": "12 Mn at 2.63 to 2.81 Å [icosahedron]", "Mn1": "10 Mn (2 at 2.39 and 8 at 3.04 Å, the nearest two 180° apart) and 4 Cr at 2.71 Å", "Mn2": "10 Mn (2 at 2.39 and 8 at 3.01 Å, the nearest two 180° apart) and 4 Cr at 2.81 Å", "Mn3": "10 Mn (2 at 2.46 to 2.50 and 8 at 2.89 to 3.04 Å) and 4 Cr (1 at 2.63, 1 at 2.76 and 2 at 2.78 Å)"}, "lowest_mixture_of_other_formulas": [{"formula": "Mn", "share_of_atoms": 0.75}, {"formula": "Cr", "share_of_atoms": 0.25}], "energy_above_that_mixture_meV_per_atom": 118}, "structure": {"cell": {"a": 4.965, "c": 4.771}, "sites": [["Cr", "2g", 0, 0.5, 0.2257], ["Mn", "1a", 0, 0, 0], ["Mn", "1d", 0, 0, 0.5], ["Mn", "4k", 0.252, 0.5, 0.7415]], "relaxed_in": "r²SCAN", "before_relaxation": {"source": "a calculated one from the Alexandria database", "space_group": "Pm-3n", "cell": {"a": 4.479}, "sites": [["Cr", "2a", 0, 0, 0], ["Mn", "6c", 0.25, 0, 0.5]]}}, "notes_on_the_results": {"notes": ["The crystal's relaxation began in space group Pm-3n with 8 atoms in the primitive cell, and didn't keep that symmetry.", "Another structure of this formula, one built by analogy in space group Fm-3m, lies 98 meV per atom below the crystal. That structure has a formation energy of 0.020 eV per atom and 14.6 Å³ per atom, and is listed with 4 atoms in its primitive cell. On its own mesh of k-points, that structure's gap is zero in r²SCAN.", "A non-collinear magnetic order, of which none was calculated, is likely to be lower.", "Against the structure on which the magnetic orders were first compared, the lowest one's relaxation strains the crystal by up to 2.9% and shifts atoms by up to 0.12 Å."]}, "run_times": {"relaxation_and_ground_state": ["The learned potential PET-OMat, first guess at the structure, which DFT may not use (8 atoms): 10 s on 4 vCPUs (AMD EPYC).", "r²SCAN single point, 3 runs (8 atoms, spin-polarised): from 5 s (5×5×5 k-mesh) to 9 s (432 k-points, light settings) on 4 vCPUs (AMD EPYC), summing to 22 s.", "r²SCAN relaxation (8 atoms, 500 k-points, spin-polarised, 8 steps): 13 s on 4 vCPUs (AMD EPYC).", "r²SCAN relaxation, 4 runs (spin-polarised): from 3 s (8 atoms, 500 k-points, 2 steps) to 89 s (16 atoms, 6×6×6 k-mesh, 9 steps) on 16 vCPUs, summing to 2.0 min.", "r²SCAN single point, 22 runs (8 atoms, spin-polarised): from 3 s (256 k-points, light settings) to 16 s (686 k-points) on 4 vCPUs (AMD EPYC), summing to 3.2 min.", "r²SCAN single point, 3 runs (16 atoms, spin-polarised, light settings): from 4 s (128 k-points) to 15 s (6×6×6 k-mesh) on 16 vCPUs, summing to 27 s.", "r²SCAN single point with band energies (8 atoms, 686 k-points, bands at 186 k-points, spin-polarised): 12 s on 16 vCPUs (AMD EPYC).", "Together these used 58 vCPU-minutes."]}}